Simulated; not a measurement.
{"formula": "Ba3Rh6PtB2", "space_group": "R-3m", "property": "Bader charges", "method": {"name": "r²SCAN, with Bader's analysis of the density", "program": "our DFT code", "known_error": "In our tests on over 100 crystals, our DFT code's and VASP's mean charges of an element differed by 0.01 e in the median, and by about 0.3 e at most, in perchlorates, where our DFT code's match a calculation with all the electrons."}, "notes": ["A Bader charge is not an oxidation state: in a salt it's usually smaller, and in an alloy it also counts how the atoms share the space.", "Our own script averages the atoms' charges, and gives any maximum of the density on a bond between two like atoms of a non-metal or metalloid to those atoms.", "Electrons between the atoms, as in an electride, count as an atom's unless the density has a maximum there.", "The values leave out spin–orbit coupling."], "structure": {"cell": {"a": 5.645, "c": 22.967}, "sites": [["Ba", "3a", 0, 0, 0], ["Ba", "6c", 0, 0, 0.1443], ["Rh", "18h", 0.1596, 0.8404, 0.396], ["Pt", "3b", 0, 0, 0.5], ["B", "6c", 0, 0, 0.3295]], "relaxed_in": "r²SCAN", "starting_structure": "a calculated one from the Open Quantum Materials Database"}, "values": {"mean_charges_e": {"Ba": 1.14, "Rh": -0.43, "Pt": -0.96, "B": 0.05}, "mean_basin_volumes_Å3": {"Ba": 21.8, "Rh": 18.0, "Pt": 23.2, "B": 7.3}}, "ground_state": {"method": "r²SCAN", "program": "our DFT code", "energy_above_hull_meV_per_atom": 0, "magnetic_order": "none"}, "run_times": {"this_property": ["Our DFT code, r²SCAN single point with Bader charges (12 atoms, 500 k-points): 42 s on 4 vCPUs (AMD EPYC)."]}}